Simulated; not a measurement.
{"formula": "Sc3Zn2", "space_group": "P4/mmm", "property": "Bader charges", "method": {"name": "r²SCAN, with Bader's analysis of the density", "program": "our DFT code", "known_error": "In our tests on over 100 crystals, our DFT code's and VASP's mean charges of an element differed by 0.01 e in the median, and by about 0.3 e at most, in perchlorates, where our DFT code's match a calculation with all the electrons."}, "notes": ["Sites are numbered by element in the order of the structure's list, and are given only where an element's atoms differ by 0.05 e or more.", "A Bader charge is not an oxidation state: in a salt it's usually smaller, and in an alloy it also counts how the atoms share the space.", "Our own script averages the atoms' charges, and gives any maximum of the density on a bond between two like atoms of a non-metal or metalloid to those atoms.", "Electrons between the atoms, as in an electride, count as an atom's unless the density has a maximum there.", "The remaining notes are on the crystal's structure and ground state.", "r²SCAN can give a metal moments that are too large, or that the real one lacks, and can choose the wrong order."], "caution": "The crystal's structure or ground state is in some doubt; see the notes after the results.", "structure": {"cell": {"a": 3.329, "c": 17.935}, "sites": [["Sc", "1a", 0, 0, 0], ["Sc", "1d", 0.5, 0.5, 0.5], ["Sc", "2g", 0, 0, 0.1856], ["Sc", "2g", 0, 0, 0.3721], ["Zn", "2h", 0.5, 0.5, 0.0931], ["Zn", "2h", 0.5, 0.5, 0.2796]], "relaxed_in": "r²SCAN", "starting_structure": "a calculated one from the Alexandria database"}, "values": {"mean_charges_e": {"Sc": 1.1, "Zn": -1.54}, "charges_of_unlike_sites_e": {"Sc1": 1.45, "Sc2": 0.44, "Sc3": 1.44, "Sc4": 0.92, "Zn1": -1.46, "Zn2": -1.63}, "mean_basin_volumes_Å3": {"Sc": 15.4, "Zn": 25.6}, "electrons_outside_the_atoms_per_formula_unit": 0.22}, "ground_state": {"method": "r²SCAN", "program": "our DFT code", "energy_above_hull_meV_per_atom": 29, "magnetic_order": "ferromagnetic", "kind_of_order_is_decided_in_this_method": false}, "notes_on_the_results": {"notes": ["The density has maxima away from the nuclei, whose 0.22 electrons per formula unit belong to no atom.", "The remaining notes are on the crystal's structure and ground state.", "The magnetic order is undecided, since the lowest states are too close to rank with confidence."]}, "run_times": {"this_property": ["Our DFT code, r²SCAN single point with Bader charges, 2 runs (10 atoms, 512 k-points, spin-polarised): 15 to 41 s each on 16 vCPUs (AMD EPYC)."]}}